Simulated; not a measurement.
{"formula": "Ga2Se2S", "space_group": "Cc", "property": "elastic stiffness", "method": {"name": "r²SCAN, from the stresses under strains of about 1% with the atoms relaxed, at 0 K", "program": "dft", "known_error": "In our tests of r²SCAN on semiconductors and insulators without moments, the bulk modulus was typically 6% from the measured one (167 crystals), and the shear modulus 4%, mostly too high (57)."}, "notes": ["The constants are the independent ones, in Voigt's notation, with x along a and y in the plane of a and b.", "The first three moduli are a polycrystal's, as Hill's means of Reuss's and Voigt's bounds, and they give the sound speeds and the Debye temperature. The hydrostatic bulk modulus is a single crystal's, in the limit of zero pressure. The minimum conductivity is Cahill's estimate of what vibrations alone would carry in the same solid fully disordered, at high temperature, and isn't the crystal's.", "An elastically stable crystal can still have unstable vibrations.", "The remaining notes are on the crystal's structure and ground state.", "The gap in r²SCAN is typically 20 to 30% too narrow, by our tests."], "structure": {"cell": {"a": 11.625, "b": 6.636, "c": 7.375, "beta": 120.89}, "sites": [["Ga", "4a", 0, 0.0615, 0], ["Ga", "4a", 0.1574, 0.3972, 0.4925], ["Se", "4a", 0.0217, 0.4161, 0.1071], ["Se", "4a", 0.3595, 0.3997, 0.1147], ["S", "4a", 0.1965, 0.0894, 0.6265]], "relaxed_in": "r²SCAN", "starting_structure": "a calculated one from the Open Quantum Materials Database"}, "values": {"bulk_modulus_GPa": 33.8, "shear_modulus_GPa": 23.7, "young_modulus_GPa": 57.7, "poisson_ratio": 0.22, "elastically_stable": true, "elastic_constants_GPa": {"C11": 54.6, "C12": 19.7, "C13": 12.1, "C22": 64.7, "C23": 16.9, "C33": 95.4, "C44": 22.6, "C55": 21.5, "C66": 22.8, "C15": -3.9, "C25": 0.2, "C35": -5.6, "C46": -1.9}, "density_g_per_cm3": 4.48, "hydrostatic_bulk_modulus_GPa": 32.9, "bulk_modulus_bounds_GPa": [32.9, 34.7], "shear_modulus_bounds_GPa": [23.0, 24.4], "universal_anisotropy_index": 0.36, "bulk_over_shear_modulus": 1.42, "young_moduli_along_x_y_z_GPa": [47.5, 55.7, 88.8], "linear_compressibilities_along_x_y_z_per_TPa": [13.6, 9.38, 7.35], "longitudinal_sound_speed_km_per_s": 3.82, "transverse_sound_speed_km_per_s": 2.3, "mean_sound_speed_km_per_s": 2.54, "debye_temperature_K": 261, "minimum_lattice_thermal_conductivity_W_per_m_K": 0.56}, "ground_state": {"method": "r²SCAN", "program": "dft", "energy_above_hull_meV_per_atom": 4, "magnetic_order": "none"}, "run_times": {"this_property": ["r²SCAN relaxation in a fixed cell for the elastic constants, 9 runs (10 atoms, 100 k-points): from 16 s (3 steps) to 43 s (5 steps) on 16 vCPUs (AMD EPYC), summing to 3.9 min."]}}